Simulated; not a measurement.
{"formula": "SrZnSb", "space_group": "C2/m", "property": "refractive index and optical absorption", "method": {"name": "r²SCAN+rVV10 by independent particles, moved to HSE06's gap, without excitons, local fields, phonons or spin–orbit coupling", "program": "dft", "known_error": "In our tests on 54 crystals with direct gaps over 1.2 eV, it missed the refractive index measured below the gap by 3% on average, while Abbe numbers were about a quarter too high, and absorption near the edge was often only half the measured."}, "notes": ["If p, d or f levels of Sb form a band edge, spin–orbit coupling mixes them, which can shrink the spread between polarisations.", "Coordinates of k are in the reciprocal axes of the conventional cell.", "The remaining notes are on the crystal's structure and ground state.", "Without spin–orbit coupling, a narrow gap in r²SCAN+rVV10 of a compound of Sb, Te, Hg or Tl can be too wide as well as too narrow."], "structure": {"cell": {"a": 11.036, "b": 4.645, "c": 6.903, "beta": 99.2}, "sites": [["Sr", "4i", 0.122, 0, 0.2694], ["Zn", "4i", 0.3976, 0, 0.0644], ["Sb", "4i", 0.1731, 0, 0.7631]], "relaxed_in": "r²SCAN+rVV10", "starting_structure": "a calculated one from the Alexandria database"}, "values": {"refractive_index_at_long_wavelengths": 3.59, "electronic_permittivity": 12.9, "refractive_index_at_589_nm": 4.34, "refractive_index_at_589_nm_by_polarisation": {"at 12° from c": 3.84, "along b": 4.57, "at 22° from a": 4.59}, "birefringence_at_long_wavelengths": 0.469, "birefringence_at_589_nm": 0.755, "abbe_number": null, "onset_of_direct_absorption_at_1_per_μm_eV": 1.01, "onset_above_band_gap_eV": 0.29, "onset_of_direct_absorption_at_10_per_μm_eV": 1.71, "direct_absorption_at_589_nm_per_μm": 27, "efficiency_of_an_ideal_solar_cell_0.5_μm_thick_by_direct_absorption_percent": 19.1}, "ground_state": {"method": "r²SCAN+rVV10", "program": "dft", "energy_above_hull_meV_per_atom": 90, "magnetic_order": "none"}, "notes_on_the_results": {"notes": ["Every transition is moved up by 0.19 eV, which makes the least direct gap 0.98 eV, as in HSE06. The band gap in HSE06 is 0.72 eV, and without phonons nothing is absorbed between the two.", "The transition across r²SCAN+rVV10's least direct gap, at a point near k = (0.68, 0, −0.04), is allowed: its Kane energy 2|p|²/m is 1.91 eV, as a mean over polarisations.", "Some polarisation reaches 1 per μm at 0.98 eV, and at 1.30 eV all of them do, a spread of 0.32 eV. The first polarisation lies at 12° from a and the last nearly perpendicular to the ab plane, 81° apart.", "Up to 8 eV, the mean ε₂, smoothed by 0.1 eV, has a peak of 21 at 3.3 eV.", "Light of 589 nm lies above the direct gap, so the index there is the real part of a complex one, which we haven't tested and which can change fast with the wavelength. The mean index doesn't rise from 656 nm to 486, where it is 4.42 and 3.91, so it has no Abbe number.", "Sunlight (AM1.5G) offers 59.4 mA/cm² above the band gap of 0.72 eV, of which a film 500 nm thick on a mirror, with no reflection at its front, absorbs 47.2 by direct transitions. With only the radiative loss of a perfect absorber with that gap, a film's efficiency would be 19.1%.", "The onsets share the error of HSE06's gap. In our tests on 27 semiconductors to which it gave under 1 eV, HSE06 missed the measured gap by 0.2 eV on average."]}, "run_times": {"this_property": ["HSE06 single point with band energies (6 atoms, 100 k-points, bands at 8 k-points): 18 s on 16 vCPUs (AMD EPYC).", "r²SCAN+rVV10 single point with independent-particle optics (6 atoms, 200 k-points, 100-point k-mesh for the optics, 79 bands, k·p interpolation between the k-points): 48 s on 4 vCPUs (AMD EPYC).", "r²SCAN+rVV10 single point with independent-particle optics (6 atoms, 200 k-points, 1 k-point for the optics, 21 empty bands): 27 s on 4 vCPUs (AMD EPYC).", "Together these used 9.8 vCPU-minutes."]}}